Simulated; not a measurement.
{"formula": "BiIrSe", "space_group": "P2_13", "property": "point defect", "of": {"defect": "Ir vacancy"}, "method": {"name": "HSE06 supercell at one k-point, with the atoms held where r²SCAN left them after a search in PBEsol, and corrected for its size", "program": "VASP 6.6.1, with our DFT code for the band gap and the permittivities, and pydefect 0.10.1 for the correction", "known_error": "This sort of defect wasn't checked systematically, but donors' levels deeper than 0.1 eV were 0.3 eV from measured ones on average, and anion vacancies' 0.5 eV."}, "notes": ["This method has missed carriers that trap themselves on low-spin Co in its oxides, so it may miss one on Ir here, and a level near a band edge may in truth be deeper.", "Each charge's spin was chosen in PBEsol, at a k-point that splits degenerate levels, so a higher one may be the true one.", "The remaining notes are on the crystal's structure and ground state.", "Without spin–orbit coupling, the gap in r²SCAN of a compound of Pb, Bi or Po can be far wider than the real one, as it is in PbTe and Bi₂Te₃.", "With spin–orbit coupling a gap in r²SCAN is usually too narrow, so it needn't be nearer the real one than the gap without."], "caution": "Some of these results are doubtful; see the notes after them.", "structure": {"cell": {"a": 6.345}, "sites": [["Bi", "4a", 0.3703, 0.3703, 0.3703], ["Ir", "4a", 0.0132, 0.0132, 0.0132], ["Se", "4a", 0.6208, 0.6208, 0.6208]], "relaxed_in": "r²SCAN", "starting_structure": "a calculated one from the Materials Project"}, "values": {"host_band_gap_eV": 1.18, "further_charges_may_be_stable": true}, "ground_state": {"method": "r²SCAN", "program": "our DFT code", "energy_above_hull_meV_per_atom": 0, "magnetic_order": "none"}, "notes_on_the_results": {"notes": ["Charges from +3 to −3 were calculated, in a supercell of 48 atoms whose images lie 11.0 Å apart. There, at one mean-value k-point, away from Γ, VASP relaxed 21 defect structures with PBEsol, and then, with r²SCAN, the best at each charge that the defect held. A relaxation stops, often at its first step in the second functional, once it is predicted to gain under 4 meV more in the first or 8 meV in the second, and that gain is counted. One that runs out of steps may have up to 50 meV left. The size correction (after Kumagai and Oba) uses a static permittivity of 27.", "VASP then ran HSE06 on five of the defect's structures and on the perfect cell, with the atoms held. Those are the states that were stable in r²SCAN or might become so, and the hybrid hasn't tested any other charge. The valence-band top is the perfect cell's highest level, moved by r²SCAN's step from its k-point to the true top, and the gap of 1.2 eV is HSE06's by our DFT code. These values leave out spin–orbit coupling, which narrows the ground state's gap by 0.16 eV.", "A carrier is widely spread in the hybrid. In so small a cell its exchange with itself and the size correction then make its level too deep, so that isn't settled. In our tests such acceptors came out 0.15 to 0.35 eV deeper than measured.", "A charge of +1 isn't counted, since its last carriers are probably the band's own, which only so small a cell holds near the defect.", "As the Fermi level rises through the gap, the defect's charge seems to go from +1 to 0, then −1, then −2, then −3. (+1/0) isn't settled, and came out 0.21 eV above the valence-band top and 0.97 eV below the conduction-band bottom. (0/−1) isn't settled, and came out 0.46 eV above the valence-band top and 0.72 eV below the conduction-band bottom. (−1/−2) lies 0.64 eV above the valence-band top and 0.53 eV below the conduction-band bottom. (−2/−3) lies 0.77 eV above the valence-band top and 0.41 eV below the conduction-band bottom.", "Counting from the valence-band top, the study from r²SCAN's energies, in the same gap, has (0/−1) at 0.30 eV; (−1/−2) at 0.45 eV; (−2/−3) at 0.83 eV.", "At a charge of +1, with two unpaired electrons and 45% of the atoms' spin on two Bi and two Ir, its 3 nearest Se (at first 2.57 Å away) move about 0.05 Å outwards, and its 3 nearest Bi (at first 2.70 Å away) move by under 0.05 Å on average. At a charge of 0, with one unpaired electron and 44% of the atoms' spin on two Bi and two Ir, its 3 nearest Se (at first 2.57 Å away) move about 0.05 Å outwards, and its 3 nearest Bi (at first 2.70 Å away) move about 0.05 Å inwards. At a charge of −1, with two unpaired electrons and 50% of the atoms' spin on three Bi and three Ir, its 3 nearest Se (at first 2.57 Å away) move about 0.05 Å outwards, and its 3 nearest Bi (at first 2.70 Å away) move about 0.1 Å inwards. At a charge of −2, with one unpaired electron and 32% of the atoms' spin on one Bi and one Ir, its 3 nearest Se (at first 2.57 Å away) move about 0.05 Å outwards, and its 3 nearest Bi (at first 2.70 Å away) move about 0.1 Å inwards. At a charge of −3, its 3 nearest Se (at first 2.57 Å away) move about 0.05 Å outwards, and its 3 nearest Bi (at first 2.70 Å away) move about 0.15 Å inwards.", "At a charge of +1 and 0 a carrier has a wide orbital, which in so small a cell gains up to 0.13 eV too much by exchange with itself, so it may be bound that much less.", "The study in r²SCAN has these doubts, which the hybrid hasn't tested. Two or more of the vacancy's holes can bond the anions around it in many ways, and the search began from few of those. In our tests on cations' vacancies a wider one lowered some states by over 1 eV, and changed the stable charges of 25 of 38, mostly by adding a positive one low in the gap. So at the charges that hold that many holes the energy may be too high, and a stable charge or a level may be missing or wrong.", "The charge −2 is stable by only 0.07 eV, which is within this method's error, so it may not be stable at all."]}, "run_times": {"this_property": ["Our DFT code, HSE06 single point with band energies (12 atoms, 54 k-points, bands at 4 k-points): 85 s on 16 vCPUs (AMD EPYC).", "Our DFT code, HSE06 single point (12 atoms, 54 k-points): 32 s on 16 vCPUs (AMD EPYC).", "Our DFT code, r²SCAN single point with band energies (12 atoms, 5×5×5 k-mesh, bands at 4 k-points): 17 s on 4 vCPUs (AMD EPYC).", "Our DFT code, r²SCAN DFPT Γ-point phonons, permittivity and Born charges with their ground state (12 atoms, 5×5×5 k-mesh, further k-points of its own for the field's response): 78 s on 16 vCPUs (AMD EPYC).", "pydefect, finite-size charge corrections, 28 runs: 2 to 4 s each on 4 vCPUs, summing to 78 s.", "Its runs, timed or not, include those on the perfect crystal, and the semilocal search for the defect's structures."]}}